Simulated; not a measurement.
{"formula": "C4H14Li2O12P4", "space_group": "C2/c", "property": "effective masses", "method": {"name": "r²SCAN+rVV10 without spin–orbit coupling or phonons, as the bare bands' conductivity masses, averaged over each edge's carriers at 300 K", "program": "The DFT code and BoltzTraP2 26.3.1", "known_error": "We have no test on bands as narrow as its holes', whose masses depend strongly on the functional, and whose real carriers often hop as small polarons, while in our tests the electrons' masses of 12 semiconductors were 8% off HSE06's."}, "notes": ["A carrier's mass is the harmonic mean over directions.", "The distance to the next band is the least at one k-point, among the states within 0.1 eV of the edge.", "Coordinates of k are in the reciprocal axes of the conventional cell.", "The remaining notes are on the crystal's structure and ground state.", "Another structure of this formula may hold other molecules, as an isomer does, and then isn't a form of the same compound.", "The gap in r²SCAN+rVV10 is typically 20 to 30% too narrow, by our tests."], "caution": "Some of these results are doubtful; see the notes after them.", "values": {"electron_mass_mₑ": 0.73, "electron_masses_by_direction_mₑ": {"at 5° from c": 0.55, "at 5° from the normal to the bc plane": 0.86, "along b": 0.9}, "electron_density_of_states_mass_mₑ": 0.73, "effective_density_of_conduction_states_at_300_K_per_cm3": 1.6e+19, "conduction_bottom_at": "Γ", "distance_to_the_next_conduction_band_eV": 1.27, "hole_mass_mₑ": 3.9, "hole_masses_by_direction_mₑ": {"at 6° from [10−1]": 2.9, "along b": 3.2, "at 21° from the normal to the ab plane": 8.3}, "hole_density_of_states_mass_mₑ": 3.8, "effective_density_of_valence_states_at_300_K_per_cm3": 1.8e+20, "valence_top_at": "zone-boundary point k = (1, 0, 0)", "distance_to_the_next_valence_band_eV": 0.0}, "structure": {"cell": {"a": 16.465, "b": 8.95, "c": 4.763, "beta": 107.18}, "sites": [["Li", "4e", 0, 0.0046, 0.25], ["H", "4e", 0, 0.6451, 0.25], ["H", "8f", 0.1134, 0.3475, 0.4699], ["H", "8f", 0.2017, 0.132, 0.7775], ["H", "8f", 0.246, 0.1013, 0.1584], ["C", "8f", 0.2186, 0.1862, 0.9927], ["P", "8f", 0.1207, 0.2448, 0.0499], ["O", "8f", 0.0664, 0.113, 0.0712], ["O", "8f", 0.076, 0.3512, 0.7956], ["O", "8f", 0.1517, 0.3341, 0.3478]], "relaxed_in": "r²SCAN+rVV10", "starting_structure": "a measured one from the Crystallography Open Database"}, "ground_state": {"method": "r²SCAN+rVV10", "program": "dft", "energy_above_hull_meV_per_atom": 44, "magnetic_order": "none"}, "notes_on_the_results": {"notes": ["HSE06 puts the valence top at Γ, so the holes' masses may differ from these.", "The remaining notes are on the crystal's structure and ground state.", "The crystal's relaxation moved far from the starting structure.", "Its cell's c ends 12% shorter than in the measured structure from which it began, which is beyond the usual error.", "Another structure of this formula, in space group C2/c too but with its atoms arranged differently, lies 16 meV per atom below the crystal."]}, "run_times": {"this_property": ["r²SCAN+rVV10 single point with band energies, 5 runs (36 atoms, 40 k-points): from 13 s (bands at 60 k-points) to 30 s (bands at 295 k-points) on 16 vCPUs (AMD EPYC), summing to 1.9 min.", "BoltzTraP2, band interpolation and Boltzmann transport (36 atoms, 6 bands, 552 irreducible k-points): 6 s on 4 vCPUs (Intel Xeon).", "Together these used 30 vCPU-minutes."]}}